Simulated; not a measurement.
{"title": "Ligand's removal by adsorbed hydrogen, on bare Rh(111): first HNMe₂ dissociates at a bond to H; and in this step the two parts join again and leave", "sort": "ligand's removal by adsorbed hydrogen", "process": "Steps of this sort occur in the reducing step of a metal's deposition. These molecules and this surface are one of many combinations that were calculated for comparison, and need not be a working process.", "equation": "NMe₂* + H* → HNMe₂", "notation": "A star marks what is bound to the surface.", "surface": "bare Rh(111), carrying the product of HNMe₂ → NMe₂* + H*", "molecules": ["HNMe₂, dimethylamine"], "series": [{"series": "on several surfaces: first HNMe₂ dissociates at a bond to H; and in this step the two parts join again and leave", "what_changes": "the surface", "here": "bare Rh(111)"}, {"series": "on bare Rh(111): first HL dissociates at a bond to H; and in this step the two parts join again and leave", "what_changes": "the ligand L", "here": "NMe₂"}], "method": {"slab": "The slab was cut from the bulk crystal, with 4 atomic layers. The lowest 2 are held at the bulk's places. The cell has r²SCAN+rVV10's own lattice constants. For this record DFT relaxed all but the 32 held atoms of the slab's 74 (Rh₆₄C₂H₇N), in a periodic cell of 10.71 by 10.71 Å at 120° (0.99 nm²) that is 22.5 Å high.", "dft": "Plane-wave PAW DFT in our DFT code, with a cutoff of 510 eV (around which the plane waves fade out), a 3×3 mesh of k-points centred on Γ, Gaussian smearing of 0.2 eV and a dipole correction. Each gas is one molecule in a box, at the same cutoff. Structures were converged on r²SCAN+rVV10's own forces, to 0.03 eV/Å unless a doubt says otherwise, by our optimiser, in which a learned potential only chooses the next point. Each energy is then a single point with a search for lower electronic states, magnetic ones included. That search keeps the metal's magnetic order.", "search": "Paths were searched with the potential PET-MAD (PET-MAD-S 1.6, learned from r²SCAN without spin), with D3(BJ) added. From 1 choice of reacting atoms it relaxed 191 poses with the bonds half made, tried to climb from 3 of them to saddles, and drove the bonds from 20 other starts, and found 22 paths, repeats included. A second learned potential made 115 further searches for saddles. 4 of the lowest paths were then tried in DFT. The record gives one that runs downhill from the gas if there is one, and otherwise the lowest, preferring those without side reactions. Each saddle has a negative curvature in DFT, and was followed down on both sides. A lower path, or another reaction altogether, may exist.", "zero_point_terms": "They are harmonic, from the vibrations of 14 atoms at and around the reacting bonds, with all the others held. Each is for r²SCAN+rVV10's own states, and needn't suit a method whose value is between others."}, "known_errors": ["Too few measurements were found to check this sort of step. Against the barrier to H₂'s desorption from Cu(111), derived from experiments, r²SCAN+rVV10 was 0.10 eV too high (11% of its size). On the same structures the error was 0.01 eV (1%) in rev-vdW-DF2, 0.01 eV (1%) in RPBE.", "In 97 random steps of this kind, searched with one potential, a second search with twice the tries found a path more than 0.1 eV lower, or one with no barrier, in 16, where barriers averaged 0.9 eV. Three slower ones hadn't ended, and neither search can find a mechanism that wasn't among its routes.", "On our structures, mostly of non-metals, VASP's single points repeated 133 of r²SCAN+rVV10's barriers to 0.008 eV on average (1% of their mean size), and 159 reaction energies to 0.012 eV (1%). A finer k-mesh moved such values by under 0.01 eV on average (under 1%), and by 0.17 eV at most.", "Energies are electronic ones, extrapolated to no smearing, with no zero-point, thermal or entropy terms and no spin–orbit coupling. They hold for this slab and coverage, and the slab's size wasn't varied for this case."], "doubts": ["Some of these results are doubtful; see the notes after them."], "reacting_bonds": {"site_and_mechanism": "from neighbouring sites", "bonds_to_form": ["H71–N66"], "bonds_free_to_break_or_stay": ["H71–Rh55", "H71–Rh56", "H71–Rh60", "N66–Rh53", "N66–Rh56"]}, "outcome": "One saddle was found on the path. The path's largest rise is from the path's end to the products apart.", "values": [{"quantity": "barrier", "definition": "The energy of the saddle less that of the surface before the step. The path itself starts 0.62 eV above the latter, and no barrier between those two was calculated.", "eV": {"r²SCAN+rVV10": 1.25, "rev-vdW-DF2": 1.1, "RPBE": 0.93}, "agreement": "The slab's 2 methods with dispersion span 0.15 eV, or 12% of r²SCAN+rVV10's value.", "zero_point_term_to_add_eV": {"r²SCAN+rVV10": -0.1}}, {"quantity": "reverse barrier", "definition": "The energy of the saddle less that of the path's end.", "eV": {"r²SCAN+rVV10": 1.31, "rev-vdW-DF2": 1.22, "RPBE": 1.3}, "agreement": "The slab's 2 methods with dispersion span 0.09 eV, or 7% of r²SCAN+rVV10's value.", "zero_point_term_to_add_eV": {"r²SCAN+rVV10": -0.32}}, {"quantity": "largest rise", "definition": "Each method's own largest rise from one state to a later one, between the reactants and the products, among the states that it calculated. In r²SCAN+rVV10 it's from the path's end to the products apart.", "eV": {"r²SCAN+rVV10": 1.59, "rev-vdW-DF2": 1.39, "RPBE": 0.93}, "agreement": "The slab's 2 methods with dispersion span 0.20 eV, or 13% of r²SCAN+rVV10's value.", "zero_point_term_to_add_eV": {"r²SCAN+rVV10": -0.07}}, {"quantity": "reaction energy", "definition": "The energy of the products apart less that of the surface before the step. It's negative where the step releases energy. The surface after was relaxed from this path's end, and may not be in its lowest form.", "eV": {"r²SCAN+rVV10": 1.54, "rev-vdW-DF2": 1.27, "RPBE": 0.01}, "zero_point_term_to_add_eV": {"r²SCAN+rVV10": 0.15}}, {"quantity": "reaction energy before anything leaves", "definition": "The energy of the path's end less that of the surface before the step.", "eV": {"r²SCAN+rVV10": -0.05, "rev-vdW-DF2": -0.12, "RPBE": -0.37}, "zero_point_term_to_add_eV": {"r²SCAN+rVV10": 0.22}}, {"quantity": "desorption energy of what leaves", "definition": "The energy of the products apart less that of the path's end. It includes the surface's relaxation afterwards, and no barrier to it was searched for.", "eV": {"r²SCAN+rVV10": 1.59, "rev-vdW-DF2": 1.39, "RPBE": 0.38}, "zero_point_term_to_add_eV": {"r²SCAN+rVV10": -0.07}}], "rate_constants": {"about": "log₁₀ of rates in s⁻¹ over one saddle at one site, by harmonic transition-state theory. Each takes its method's energies, and r²SCAN+rVV10's quantum vibrations of the atoms that the zero-point terms cover, with those under 50 cm⁻¹ raised to that. The spread is that of the methods with dispersion. It isn't the whole error, since tunnelling, other paths, anharmonic motion and the other atoms' entropy are left out. None is given where a barrier is too low for the theory, or from a molecule that the method binds by under 3kT. They haven't been checked against measurements, and aren't rates of growth or etching.", "tables": [{"of": "From the surface before the step over the saddle. The products lie above this saddle, so the whole step can be far slower.", "rates": [{"celsius": 100, "log10_per_second": {"r²SCAN+rVV10": -2.1, "rev-vdW-DF2": 0.0, "RPBE": 2.3}, "spread_in_decades": 2.1}, {"celsius": 200, "log10_per_second": {"r²SCAN+rVV10": 1.4, "rev-vdW-DF2": 3.0, "RPBE": 4.8}, "spread_in_decades": 1.6}, {"celsius": 300, "log10_per_second": {"r²SCAN+rVV10": 3.6, "rev-vdW-DF2": 5.0, "RPBE": 6.5}, "spread_in_decades": 1.4}, {"celsius": 400, "log10_per_second": {"r²SCAN+rVV10": 5.2, "rev-vdW-DF2": 6.4, "RPBE": 7.6}, "spread_in_decades": 1.2}]}, {"of": "Backwards from the path's end over the saddle. The molecule can desorb instead, so this doesn't rank gases by how readily they react.", "rates": [{"celsius": 100, "log10_per_second": {"r²SCAN+rVV10": -0.3, "rev-vdW-DF2": 1.0, "RPBE": -0.1}, "spread_in_decades": 1.3}, {"celsius": 200, "log10_per_second": {"r²SCAN+rVV10": 2.7, "rev-vdW-DF2": 3.7, "RPBE": 2.8}, "spread_in_decades": 1.0}, {"celsius": 300, "log10_per_second": {"r²SCAN+rVV10": 4.7, "rev-vdW-DF2": 5.5, "RPBE": 4.8}, "spread_in_decades": 0.8}, {"celsius": 400, "log10_per_second": {"r²SCAN+rVV10": 6.1, "rev-vdW-DF2": 6.8, "RPBE": 6.2}, "spread_in_decades": 0.7}]}]}, "notes": ["A separate search over sites and conformers found no product of this equation alone that lies more than 0.05 eV below this path's.", "In rev-vdW-DF2 the atoms' moments differ much from r²SCAN+rVV10's in the surface before the step, the saddle, the path's end and the surface after the step.", "In RPBE the atoms' moments differ much from r²SCAN+rVV10's in the surface before the step, the saddle, the path's end and the surface after the step."], "states": {"about": "All of these are r²SCAN+rVV10's, unless a key names another method. An atom's number is its place in the cell, and a bonded neighbour is any atom within about 1.3 times the sum of the covalent radii, which at a saddle can be a mere contact. Energies count from the surface before the step, with any arriving gas far away. An imaginary wavenumber is from DFT's curvature along a direction that the optimiser's model gave, so its size is a lower limit. Atoms' moments are Hirshfeld's. Where a molecule has no bound empty level, its LUMO is a state of its box. A d band's centre is taken from 10 eV below the Fermi level to 5 eV above. The dipole is the whole cell's, and is positive where its positive end is on top.", "in_order": [{"state": "the surface before the step", "is": "a minimum", "energy_eV": 0.0, "lengths_Å": {"H71–N66": 2.95, "H71–Rh55": 1.84, "H71–Rh56": 1.82, "H71–Rh60": 1.87, "N66–Rh53": 2.07, "N66–Rh56": 2.09}, "bonded_neighbours_Å": {"Rh53": "N66 2.07, 9 Rh at 2.60 to 2.76", "Rh55": "H71 1.84, 9 Rh at 2.66 to 2.76", "Rh56": "H71 1.82, N66 2.09, 9 Rh at 2.60 to 2.81", "Rh60": "H71 1.87, 9 Rh at 2.63 to 2.77", "N66": "C67 1.46, C65 1.47, Rh53 2.07, Rh56 2.09", "H71": "Rh56 1.82, Rh55 1.84, Rh60 1.87"}, "bader_charges_e": {"Rh53": 0.13, "Rh55": 0.0, "Rh56": 0.19, "Rh60": 0.0, "N66": -0.97, "H71": -0.2}, "moments_muB": {"cell": 1.11, "Rh53": -0.12, "Rh55": -0.38, "Rh56": -0.12, "Rh60": -0.38, "N66": 0.01, "H71": 0.0}, "work_function_eV": 4.34, "d_band_centres_from_the_fermi_level_eV": {"Rh53": -2.09, "Rh55": -2.03, "Rh56": -2.16, "Rh60": -2.02}, "cell's_moment_by_method_muB": {"r²SCAN+rVV10": 1.1, "rev-vdW-DF2": 0.0, "RPBE": 0.0}, "dipole_e_Å": 0.49}, {"state": "the path's start", "is": "a minimum", "energy_eV": 0.62, "lengths_Å": {"H71–N66": 3.4, "H71–Rh55": 1.85, "H71–Rh56": 3.25, "H71–Rh60": 1.85, "N66–Rh53": 3.39, "N66–Rh56": 1.93}, "other_bonds_since_the_reactants": "Rh59–H71 formed"}, {"state": "the saddle", "is": "a saddle", "energy_eV": 1.25, "lengths_Å": {"H71–N66": 1.64, "H71–Rh55": 1.92, "H71–Rh56": 2.12, "H71–Rh60": 1.89, "N66–Rh53": 3.66, "N66–Rh56": 2.01}, "angles_deg": {"Rh55–H71–N66": 126, "Rh56–H71–N66": 63, "Rh60–H71–N66": 128, "Rh53–N66–H71": 109, "Rh56–N66–H71": 70}, "imaginary_wavenumber_per_cm": 1029, "bonded_neighbours_Å": {"Rh53": "9 Rh at 2.64 to 2.70", "Rh55": "H71 1.92, 9 Rh at 2.66 to 2.74", "Rh56": "N66 2.01, 9 Rh at 2.66 to 2.76", "Rh60": "H71 1.89, 9 Rh at 2.66 to 2.74", "N66": "C67 1.45, C65 1.45, Rh56 2.01", "H71": "Rh60 1.89, Rh55 1.92"}, "bader_charges_e": {"Rh53": -0.05, "Rh55": -0.03, "Rh56": 0.21, "Rh60": -0.04, "N66": -0.99, "H71": 0.03}, "moments_muB": {"cell": 0.93, "Rh53": -0.41, "Rh55": -0.33, "Rh56": -0.14, "Rh60": -0.32, "N66": 0.0, "H71": 0.0}, "work_function_eV": 4.48, "dipole_e_Å": 0.41}, {"state": "the path's end", "is": "a minimum", "energy_eV": -0.05, "lengths_Å": {"H71–N66": 1.02, "H71–Rh55": 3.04, "H71–Rh56": 2.52, "H71–Rh60": 3.03, "N66–Rh53": 3.58, "N66–Rh56": 2.15}, "bonded_neighbours_Å": {"Rh53": "9 Rh at 2.64 to 2.70", "Rh55": "9 Rh at 2.65 to 2.70", "Rh56": "N66 2.15, 9 Rh at 2.69 to 2.75", "Rh60": "9 Rh at 2.65 to 2.70", "N66": "H71 1.02, C65 1.47, C67 1.47, Rh56 2.15", "H71": "N66 1.02"}, "bader_charges_e": {"Rh53": -0.07, "Rh55": -0.09, "Rh56": 0.12, "Rh60": -0.09, "N66": -1.01, "H71": 0.39}, "moments_muB": {"cell": 0.88, "Rh53": -0.41, "Rh55": -0.4, "Rh56": -0.14, "Rh60": -0.4, "N66": 0.0, "H71": 0.0}, "work_function_eV": 4.07, "dipole_e_Å": 0.64}, {"state": "the surface after the step", "is": "a minimum", "bonded_neighbours_Å": {"Rh53": "9 Rh at 2.66 to 2.68", "Rh55": "9 Rh at 2.66 to 2.68", "Rh56": "9 Rh at 2.66 to 2.68", "Rh60": "9 Rh at 2.66 to 2.68"}, "bader_charges_e": {"Rh53": -0.05, "Rh55": -0.05, "Rh56": -0.05, "Rh60": -0.05}, "moments_muB": {"cell": 0.5, "Rh53": -0.46, "Rh55": -0.46, "Rh56": -0.46, "Rh60": -0.46}, "work_function_eV": 5.22, "cell's_moment_by_method_muB": {"r²SCAN+rVV10": 0.5, "rev-vdW-DF2": 0.0, "RPBE": 0.0}, "dipole_e_Å": 0.01}, {"state": "the leaving gas", "is": "a molecule of C₂H₇N", "lengths_Å": {"H71–N66": 1.01}, "bonded_neighbours_Å": {"N66": "H71 1.01, C65 1.45, C67 1.45", "H71": "N66 1.01"}, "bader_charges_e": {"N66": -1.03, "H71": 0.34}, "homo_lumo_gap_eV": {"r²SCAN+rVV10": 5.14}}]}, "structures": {"about": "Positions in Å of the reacting groups and the atoms that hold them, with the vacuum along +z. The slab is periodic in its plane, so two bonded atoms may be printed a cell apart. The minima and saddles are r²SCAN+rVV10's.", "the path's start": "Rh53 2.66 6.20 12.49; Rh55 5.35 1.52 12.52; Rh56 3.99 3.88 12.69; Rh59 8.06 1.53 12.53; Rh60 6.71 3.89 12.52; C65 3.22 2.94 15.41; N66 3.95 3.91 14.62; C67 4.41 5.02 15.41; H68 2.25 3.35 15.74; H69 3.03 2.03 14.83; H70 3.80 2.67 16.31; H71 6.72 2.31 13.48; H72 3.57 5.65 15.74; H73 5.11 5.65 14.84; H74 4.94 4.66 16.31", "the saddle": "Rh53 2.67 6.20 12.49; Rh55 5.38 1.54 12.52; Rh56 3.97 3.89 12.62; Rh59 8.05 1.54 12.50; Rh60 6.71 3.85 12.53; C65 3.53 2.76 15.36; N66 4.31 3.70 14.59; C67 4.71 4.86 15.36; H68 2.53 3.17 15.59; H69 3.40 1.83 14.81; H70 4.03 2.53 16.31; H71 5.53 3.01 13.75; H72 3.85 5.51 15.58; H73 5.45 5.45 14.80; H74 5.17 4.54 16.31", "the path's end": "Rh53 2.67 6.20 12.49; Rh55 5.37 1.54 12.49; Rh56 4.01 3.87 12.63; Rh59 8.04 1.55 12.50; Rh60 6.71 3.86 12.49; C65 3.02 3.04 15.42; N66 4.08 3.83 14.78; C67 4.20 5.15 15.42; H68 2.05 3.52 15.22; H69 3.00 2.03 15.00; H70 3.18 2.99 16.51; H71 4.96 3.34 14.91; H72 3.29 5.73 15.22; H73 5.05 5.69 15.00; H74 4.33 5.04 16.51"}, "notes_on_the_results": {"doubts": ["In r²SCAN+rVV10 this slab is slightly lower with weak magnetic moments, which are probably an artefact of the functional.", "The path's start lies 0.62 eV above the surface before the step. No path up to it was converged, so a higher saddle may lie there."]}, "run_times": ["search for the lowest product with the learned potential PET-MAD and D3(BJ), 2 runs (74 atoms): 113 to 370 s each on 16 vCPUs (AMD EPYC).", "first guesses at the step's saddles with the learned potential PET-MAD and D3(BJ), 2 runs (74 atoms): 165 to 245 s each on 16 vCPUs (Intel Xeon).", "relaxations with a learned potential, and not DFT, 2 runs (64 to 74 atoms): 2 to 40 s each on one shared H100.", "checks of the proposed structures with the learned potential PET-MAD and D3(BJ), 3 runs (74 atoms): 23 to 79 s each on 8 vCPUs (AMD EPYC).", "r²SCAN+rVV10 relaxation in our DFT code, with the learned potential PET-MAD choosing the steps, 10 runs (64 to 74 atoms): 109 to 1,084 s each on 16 vCPUs (AMD EPYC, AMD EPYC 9755, Intel Xeon).", "r²SCAN+rVV10 single point in our DFT code, with a search for lower electronic states, 13 runs (64 to 74 atoms): 333 to 1,765 s each on 16 vCPUs (AMD EPYC, AMD EPYC 9755, Intel Xeon, Intel Xeon 6975P-C).", "r²SCAN+rVV10 relaxation of a molecule in our DFT code, with the learned potential PET-MAD choosing the steps, 3 runs (10 atoms): 24 to 50 s each on 8 vCPUs (AMD EPYC, Intel Xeon).", "r²SCAN+rVV10 single point of a molecule in our DFT code, with a search for lower electronic states, 3 runs (10 atoms): 20 to 54 s each on 8 vCPUs (AMD EPYC, Intel Xeon).", "search for the step's paths with the learned potential PET-MAD and D3(BJ) (74 atoms): 4,033 s on 16 vCPUs (AMD EPYC).", "searches for saddles and their ends with a learned potential, and not DFT, 3 runs (74 atoms): 2 to 51 s each on one shared H100.", "turning groups about their bonds, with no energies: 2 s on 4 vCPUs (AMD EPYC).", "r²SCAN+rVV10 search for saddles and their ends in our DFT code, with the learned potential PET-MAD choosing the steps (74 atoms): 6,431 s on 16 vCPUs (AMD EPYC).", "rev-vdW-DF2 single point of a molecule in our DFT code, with a search for lower electronic states (10 atoms): 22 s on 8 vCPUs (Intel Xeon).", "RPBE single point of a molecule in our DFT code, with a search for lower electronic states (10 atoms): 14 s on 8 vCPUs (Intel Xeon).", "rev-vdW-DF2 single point in our DFT code, with a search for lower electronic states (74 atoms): 278 s on 16 vCPUs (Intel Xeon).", "RPBE single point in our DFT code, with a search for lower electronic states (74 atoms): 158 s on 16 vCPUs (AMD EPYC).", "rev-vdW-DF2 single points on 3 structures in our DFT code, with a search for lower electronic states (74 atoms): 492 s on 16 vCPUs (AMD EPYC).", "RPBE single points on 3 structures in our DFT code, with a search for lower electronic states (74 atoms): 1,064 s on 16 vCPUs (Intel Xeon).", "r²SCAN+rVV10 force constants by finite differences in our DFT code, 4 runs (64 to 74 atoms): 1,271 to 8,035 s each on 16 vCPUs (AMD EPYC, Intel Xeon).", "r²SCAN+rVV10 force constants by finite differences in our DFT code (10 atoms): 237 s on 8 vCPUs (Intel Xeon)."]}